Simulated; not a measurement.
{"formula": "Si3H", "space_group": "R-3m", "property": "band gap", "method": {"name": "HSE06, without phonons or spin–orbit coupling, but for the values that name the coupling", "program": "dft", "known_error": "In our tests on 150 semiconductors to which it gave 1 to 4 eV, HSE06 missed the measured gap by 0.3 eV on average, and was up to about 1 eV too narrow in ionic ones."}, "notes": ["Coordinates of k are in the reciprocal axes of the conventional cell."], "structure": {"cell": {"a": 3.84, "c": 33.631}, "sites": [["Si", "6c", 0, 0, 0.0844], ["Si", "6c", 0, 0, 0.1548], ["Si", "6c", 0, 0, 0.2716], ["H", "6c", 0, 0, 0.3159]], "relaxed_in": "r²SCAN+rVV10", "starting_structure": "a calculated one from the Materials Project"}, "values": {"band_gap_eV": 1.45, "gap_type": "indirect", "valence_top_at": "Γ", "conduction_bottom_at": "zone-boundary point k = (0, 0.5, 1)", "least_direct_gap_eV": 2.09, "least_direct_gap_at": "Γ", "band_gap_with_spin_orbit_eV": 1.43}, "ground_state": {"method": "r²SCAN+rVV10", "program": "dft", "energy_above_hull_meV_per_atom": 37, "band_gap_eV": 1.02, "magnetic_order": "none"}, "notes_on_the_results": {"notes": ["The gap with spin–orbit coupling is HSE06's, less the 0.02 eV that the coupling takes from the gap in r²SCAN on this structure."]}, "run_times": {"this_property": ["HSE06 single point with band energies (8 atoms, 98 k-points, bands at 2 k-points): 13 s on 16 vCPUs (Intel Xeon).", "r²SCAN single point, 2 runs (8 atoms): 4 s (338 k-points) and 5 s (100 k-points) on 4 vCPUs.", "r²SCAN single point with band energies, 2 runs (8 atoms, 100 k-points): 5 s (bands at 8 k-points) and 7 s (bands at 60 k-points) on 4 vCPUs (Intel Xeon).", "r²SCAN+SOC single point with band energies (8 atoms, 100 k-points, with a search for the band edges over many further k-points): 7 s on 16 vCPUs (Intel Xeon).", "Together these used 6.7 vCPU-minutes.", "Of these, the runs added for a study of the band edges with spin–orbit coupling (methods run: r²SCAN, r²SCAN+SOC) used 3.3 vCPU-minutes.", "A calculation may also rest on runs that weren't added for it."]}}